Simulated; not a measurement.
{"formula": "V4SiSb2", "space_group": "I4/mcm", "property": "surface energy and work function", "of": {"face": "(1 1 0)", "termination": "half a plane of Sb, with 2 V at 1.52 Å beneath it as cut"}, "method": {"name": "r²SCAN on a slab", "program": "dft", "known_error": "In our r²SCAN tests on four faces of Fe and Ni, work functions were 0.25 to 1.0 eV too low, and Fe's mean surface energy matched measurement; other magnets' are untested."}, "notes": ["Those differ slightly, which adds to the error of any difference between the runs, and can by itself fail a check.", "The slab was started in the crystal's magnetic order, and no other was tried at the face.", "The surface stress is rough: in our test on one face of a metal, it went from 0.8 to 1.9 N/m with the mesh and the thickness.", "The moments are sizes, for each element's outermost atoms, however deep those lie. Each is within a sphere whose radius is about 0.4 of its atom's shortest bond, so a change in that bond at the face changes the value by that alone.", "The cut leaves half of one plane on each side, and a face that ends in a whole plane can have very different values.", "The cut breaks 23.9 V–Sb (2.71 to 2.86 Å) and 6.0 V–V (3.03 Å) bonds per nm², for the two new faces together.", "The slab is bare and stoichiometric. A learned potential (PET-OMat) chose its cut and starting positions, from which r²SCAN relaxed it. A reconstruction may have been missed, and no other thickness was tried.", "The values leave out spin–orbit coupling.", "The remaining notes are on the crystal's structure and ground state.", "r²SCAN can give a metal moments that are too large, or that the real one lacks, and can choose the wrong order."], "structure": {"cell": {"a": 10.024, "c": 4.718}, "sites": [["V", "16k", 0.0801, 0.2062, 0], ["Si", "4a", 0, 0, 0.25], ["Sb", "8h", 0.1483, 0.6483, 0]], "relaxed_in": "r²SCAN", "starting_structure": "a calculated one from the Materials Project", "slab": {"atoms": 56, "thickness_A": 14.2, "surface_cell": {"a": 4.72, "b": 14.18, "gamma": 90.0}}}, "values": {"surface_energy_J_per_m2": 1.15, "work_function_eV": 5.02, "tensile_surface_stress_averaged_over_directions_N_per_m": 1.7, "outer_atoms_move_out_from_slab_middle_A": {"Sb": 0.04}, "moment_within_spheres_of_topmost_atoms_μB": {"V": 1.43}, "their_moment_within_spheres_in_the_crystal_μB": {"V": 1.49}}, "ground_state": {"method": "r²SCAN", "program": "dft", "energy_above_hull_meV_per_atom": 8, "magnetic_order": "antiferromagnetic"}, "run_times": {"this_property": ["The learned potential PET-OMat, first guess at the structure, which DFT may not use (14 atoms): 8 s on 4 vCPUs (Intel Xeon).", "The learned potential PET-OMat, screening and relaxations of candidate slabs, 3 runs (at most 96 atoms): from 48 s (1 face) to 3.0 min (11 faces) on 16 vCPUs, summing to 5.6 min.", "r²SCAN relaxation in a fixed cell, 3 runs (spin-polarised, cell with vacuum): from 1.8 min (42 atoms, 25 k-points, 5 steps) to 5.2 min (42 atoms, 32 k-points, 6 steps) on 16 vCPUs (AMD EPYC), summing to 10 min.", "r²SCAN single point, 7 runs (spin-polarised): from 2.2 min (14 atoms, 936 k-points) to 5.2 min (42 atoms, 72 k-points, cell with vacuum) on 16 vCPUs (AMD EPYC), summing to 23 min.", "r²SCAN relaxation in a fixed cell (42 atoms, 32 k-points, spin-polarised, cell with vacuum, 6 steps): 22 min on 16 vCPUs (AMD EPYC).", "Together these used 16 vCPU-hours.", "These runs were for 4 cuts of its faces together."]}}